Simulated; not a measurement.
{"series": "recombinative desorption, as the reaction changes (crystal: Si₀.₅Ge₀.₅; face: (001)-2×1; cover of the other sites: H; site: neighbouring atoms of two dimers in one row; site's atoms: Ge and Ge; strain: that of growth on Si)", "what_changes": "the reaction", "about": "These values are gathered from the members' own records, and the series may have further members that aren't given here. A pair of members is compared in the methods that have both. The methods disagree on it if two put it in opposite orders, each by more than any stated margin, and it's otherwise too close to tell if one is within that margin. Signs are counted likewise. A percentage is null where the mean size is within the margin. Agreement between methods doesn't show that they're right.", "quantities": [{"quantity": "the largest rise on the whole way from the reactants to the products, any desorption included, in eV", "methods_and_checks": ["Plane-wave PAW DFT on slabs in the DFT code, with no zero-point terms. A learned potential proposed the structures, r²SCAN+rVV10 converged them, and any other method is a single point on those. This sort of step missed our check against measurements. Against 6 measured barriers to the desorption of H₂ from Si, Ge and diamond, and of HCl and HBr from Ge, with zero-point terms added and the lowest of our mechanisms for each, r²SCAN+rVV10 was off by 0.33 eV on average (15% of their mean size), and too high in 4. On the same structures the error was 0.34 eV (15%) in HSE06-D3(BJ), 0.43 eV (19%) in rev-vdW-DF2, 0.49 eV (21%) in RPBE. Of 8 differences over 0.3 eV between those cases, r²SCAN+rVV10 had the right sign in 8, and was off by 0.63 eV (39%) on average. Most of the references rest on desorption peaks with an assumed prefactor, and are uncertain by about 15%. The largest misses, on diamond, are each for one mechanism. RPBE has no dispersion term, so can put a state that dispersion binds, as it does a large adsorbed molecule, far too high. The methods' agreement is therefore also counted without it."], "members": [{"member": "Cl* + H* → HCl(g), at neighbouring atoms of two dimers in one row (Ge–Cl and Ge–H)", "note": "No saddle was found. Its own record lists a doubt.", "r²SCAN+rVV10": 2.44, "HSE06-D3(BJ)": 2.48, "rev-vdW-DF2": 2.27, "RPBE": 2.0}, {"member": "H* + H* → H₂(g), at neighbouring atoms of two dimers in one row (Ge–H and Ge–H)", "note": "No saddle was found.", "r²SCAN+rVV10": 1.75, "HSE06-D3(BJ)": 1.81, "rev-vdW-DF2": 1.56, "RPBE": 1.42}], "agreement": {"margin": 0.03, "all methods but RPBE": {"on_each_member's_sign": {"agree": 2, "disagree": 0}, "on_each_pair's_order": {"agree": 1, "disagree": 0}}, "all methods": {"on_each_member's_sign": {"agree": 2, "disagree": 0}, "on_each_pair's_order": {"agree": 1, "disagree": 0}}, "HSE06-D3(BJ) against r²SCAN+rVV10": {"on_each_member's_sign": {"agree": 2, "disagree": 0}, "on_each_pair's_order": {"agree": 1, "disagree": 0}, "mean_difference": 0.05, "mean_absolute_difference_as_percent_of_the_mean_size": 2.4, "mean_absolute_difference_in_changes_between_members_as_percent_of_their_mean_size": 2.9}, "rev-vdW-DF2 against r²SCAN+rVV10": {"on_each_member's_sign": {"agree": 2, "disagree": 0}, "on_each_pair's_order": {"agree": 1, "disagree": 0}, "mean_difference": -0.18, "mean_absolute_difference_as_percent_of_the_mean_size": 8.6, "mean_absolute_difference_in_changes_between_members_as_percent_of_their_mean_size": 2.9}, "RPBE against r²SCAN+rVV10": {"on_each_member's_sign": {"agree": 2, "disagree": 0}, "on_each_pair's_order": {"agree": 1, "disagree": 0}, "mean_difference": -0.385, "mean_absolute_difference_as_percent_of_the_mean_size": 18.4, "mean_absolute_difference_in_changes_between_members_as_percent_of_their_mean_size": 15.9}}}, {"quantity": "the reaction energy, in eV", "methods_and_checks": ["Plane-wave PAW DFT on slabs in the DFT code, with no zero-point terms. A learned potential proposed the structures, r²SCAN+rVV10 converged them, and any other method is a single point on those. This sort of step missed our check against measurements. Against 6 measured barriers to the desorption of H₂ from Si, Ge and diamond, and of HCl and HBr from Ge, with zero-point terms added and the lowest of our mechanisms for each, r²SCAN+rVV10 was off by 0.33 eV on average (15% of their mean size), and too high in 4. On the same structures the error was 0.34 eV (15%) in HSE06-D3(BJ), 0.43 eV (19%) in rev-vdW-DF2, 0.49 eV (21%) in RPBE. Of 8 differences over 0.3 eV between those cases, r²SCAN+rVV10 had the right sign in 8, and was off by 0.63 eV (39%) on average. Most of the references rest on desorption peaks with an assumed prefactor, and are uncertain by about 15%. The largest misses, on diamond, are each for one mechanism. RPBE has no dispersion term, so can put a state that dispersion binds, as it does a large adsorbed molecule, far too high. The methods' agreement is therefore also counted without it."], "members": [{"member": "Cl* + H* → HCl(g), at neighbouring atoms of two dimers in one row (Ge–Cl and Ge–H)", "note": "Its own record lists a doubt.", "r²SCAN+rVV10": 2.44, "HSE06-D3(BJ)": 2.48, "rev-vdW-DF2": 2.27, "RPBE": 1.96}, {"member": "H* + H* → H₂(g), at neighbouring atoms of two dimers in one row (Ge–H and Ge–H)", "r²SCAN+rVV10": 1.75, "HSE06-D3(BJ)": 1.81, "rev-vdW-DF2": 1.56, "RPBE": 1.42}], "agreement": {"margin": 0.03, "all methods but RPBE": {"on_each_member's_sign": {"agree": 2, "disagree": 0}, "on_each_pair's_order": {"agree": 1, "disagree": 0}}, "all methods": {"on_each_member's_sign": {"agree": 2, "disagree": 0}, "on_each_pair's_order": {"agree": 1, "disagree": 0}}, "HSE06-D3(BJ) against r²SCAN+rVV10": {"on_each_member's_sign": {"agree": 2, "disagree": 0}, "on_each_pair's_order": {"agree": 1, "disagree": 0}, "mean_difference": 0.05, "mean_absolute_difference_as_percent_of_the_mean_size": 2.4, "mean_absolute_difference_in_changes_between_members_as_percent_of_their_mean_size": 2.9}, "rev-vdW-DF2 against r²SCAN+rVV10": {"on_each_member's_sign": {"agree": 2, "disagree": 0}, "on_each_pair's_order": {"agree": 1, "disagree": 0}, "mean_difference": -0.18, "mean_absolute_difference_as_percent_of_the_mean_size": 8.6, "mean_absolute_difference_in_changes_between_members_as_percent_of_their_mean_size": 2.9}, "RPBE against r²SCAN+rVV10": {"on_each_member's_sign": {"agree": 2, "disagree": 0}, "on_each_pair's_order": {"agree": 1, "disagree": 0}, "mean_difference": -0.405, "mean_absolute_difference_as_percent_of_the_mean_size": 19.3, "mean_absolute_difference_in_changes_between_members_as_percent_of_their_mean_size": 21.7}}}]}